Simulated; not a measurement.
{"reaction": "AsH2(OEt) → AsH2(OH) + C2H4", "what": "Loss of an alkene from OEt in ethoxyarsine, in the gas", "ligands": {"OEt": "ethoxo", "OH": "hydroxo"}, "about": "Each species is calculated as one uncharged molecule in vacuum, in its lowest form found, whatever its form in a real solid, liquid or vapour. Molecules are chosen to fill series, and some have never been made.", "series": ["Loss of an alkene from OEt in MH2(OEt), in the gas", "Loss of an alkene from X in AsH2X, in the gas"], "method": {"program": "The DFT code, in Gaussian basis sets, with all electrons and scalar relativity (X2C).", "structures": "Shapes, conformers and spins were searched with the learned potential OrbMol-v2. The lowest few of each spin were then relaxed in PBE0-D3(BJ), which also gave the harmonic vibrations. That used x2c-TZVPPall on C and H, and the energies' basis on other atoms.", "energies": "Single points on those structures, each with a search for lower electronic states, in x2c-TZVPPall (quadruple zeta from K on) with added diffuse functions, and with no counterpoise correction. Open shells are unrestricted, and so is a singlet where that lowers it. Each species has the spin that is lowest in ωB97M-V, which is the main method. ωB97M(2) is a double hybrid.", "CCSD(T)": "On restricted Hartree–Fock orbitals, in x2c-TZVPPall, plus MP2's change on going to x2c-QZVPPall with added diffuse functions. Hf to Hg instead have cc-pwCVTZ-PP and cc-pwCVQZ-PP, with core potentials. The valence is correlated, with any shells just under it, and the rest is frozen. It isn't extrapolated to a complete basis.", "thermal_terms": "An ideal gas at 1 bar, of rigid rotors with PBE0-D3(BJ)'s unscaled harmonic vibrations. The entropy of modes under about 100 cm⁻¹ is damped by Grimme's formula. Only one conformer counts, so entropies and free energies of floppy molecules are rough. All the methods share these terms, and the spin–orbit shift.", "charges_and_bond_orders": "Intrinsic charges and spin populations come from the DFT code's own form of intrinsic atomic orbitals, and bond orders are Wiberg–Mayer indices in similar orbitals.", "spin_orbit_coupling": "Only degenerate radicals' first-order lowering is counted, from their PBE0 orbitals, or for a free atom from the DFT code's built-in PBE atom."}, "check_against_measurements": "This kind of step is unchecked, as the check had no such case. On 16 measured enthalpies of reductive elimination (of H2, CH4, SiH4 or a halogen, mostly from groups 13 and 14), ωB97M-V is off by a mean of 11 kJ/mol (3.7%), and passes the marks that were set beforehand.", "check_of_the_search": "Of 139 random reactions that were searched again, with 2.5 times the effort and other random starts, 0 of 263 species and 2 of 32 saddles came out over 4 kJ/mol lower. The largest fall in a barrier was 41 kJ/mol (13%). The reaction enthalpies moved by a mean of 0.1 kJ/mol (0.04%). That leaves out 1 whose repeat hadn't ended.", "products_less_reactants": {"enthalpy_at_298_K_kJ_per_mol": {"ωB97M-V": 67.7, "PBE0-D3(BJ)": 80.2, "r²SCAN-D4": 75.1, "ωB97M(2)": 70.8, "CCSD(T)": 64.9}, "agreement": "The 5 values agree on its sign. They span 15 kJ/mol, or 23% of ωB97M-V's.", "its_parts_kJ_per_mol": {"ωB97M-V electronic energy": 78.8, "spin–orbit shift": 0.0, "PBE0-D3(BJ) zero-point energy": -15.0, "heating to 298 K": 3.9}, "PBE0-D3(BJ)_entropy_at_298_K_J_per_mol_K": 156, "ωB97M-V_Gibbs_energy_at_1_bar_kJ_per_mol": {"298 K": 21, "500 K": -11, "700 K": -43}, "D3(BJ)_dispersion's_part_of_PBE0's_value_kJ_per_mol": 7.0}, "barrier": {"path": "One step, in the reactant's spin, in which a hydrogen moves from the alkyl group's second carbon to the ligand's donor atom, whose bond to that group breaks. No other mechanism was searched, and one may be faster.", "search": "It's the lowest found in 24 tries with the learned potential OrbMol-v2, refined in PBE0-D3(BJ). It was followed downhill to both sides in PBE0-D3(BJ) too.", "check_against_measurements": "This kind of step is unchecked, as the check had no such case. A check on 9 measured activation energies (of β-hydride elimination from alkyls of B, Al and Ga, and of the decay of SiH4, Si2H6 and GeH4) missed its marks, as only 5 gave a saddle in PBE0. With ωB97M-V added for such saddles, 9 of the same cases give one, and ωB97M-V is off by a mean of 10 kJ/mol (6.3%), and most on Si2H6, whose saddle lies under its products. Its changes between like molecules are 83% off, and too few are clear for a verdict.", "from_the_separate_reactants_to_the_saddle_without_tunnelling": {"enthalpy_at_298_K_kJ_per_mol": {"ωB97M-V": 263.8, "PBE0-D3(BJ)": 255.1, "r²SCAN-D4": 239.4, "ωB97M(2)": 265.0, "CCSD(T)": 265.8}, "agreement": "The 5 values agree on its sign. They span 26 kJ/mol, or 10% of ωB97M-V's.", "its_parts_kJ_per_mol": {"ωB97M-V electronic energy": 285.6, "spin–orbit shift": 0.0, "PBE0-D3(BJ) zero-point energy": -23.1, "heating to 298 K": 1.3}, "PBE0-D3(BJ)_entropy_at_298_K_J_per_mol_K": 16, "ωB97M-V_Gibbs_energy_at_1_bar_kJ_per_mol": {"298 K": 259, "500 K": 256, "700 K": 253}, "D3(BJ)_dispersion's_part_of_PBE0's_value_kJ_per_mol": 0.3}, "saddle_in_PBE0-D3(BJ)": {"imaginary_wavenumber_cm⁻¹": 1714, "breaking": [{"bond": "C–H", "length_Å": 1.413, "order": 0.38}, {"bond": "O–C", "length_Å": 1.87, "order": 0.49}], "forming": [{"bond": "O–H", "length_Å": 1.231, "order": 0.42}], "moving_hydrogen's_intrinsic_charge_e": 0.34, "centre's_intrinsic_charge_e": 0.45, "atoms_Å": "As 0.000 0.000 0.000; H 1.117 -0.500 -0.917; H -0.456 1.007 -1.057; C -2.770 -3.026 -0.646; C -2.065 -2.349 -1.654; O -1.204 -1.290 -0.375; H -1.990 -2.111 0.097; H -2.461 -4.030 -0.380; H -3.816 -2.787 -0.493; H -2.528 -1.551 -2.220; H -1.183 -2.785 -2.106"}}, "rates": {"method": "Transition-state theory for this one path, with no tunnelling or recrossing. It's capped where the step or its reverse would outrun the collisions of hard spheres 5 Å across. It's the forward rate alone, in the high-pressure limit, so a small molecule at a reactor's pressure can be far slower, and a surface far faster. The rates aren't checked against measurements, and an error of 10 kJ/mol changes one 8-fold at 300 °C. The methods share their entropies, whose error can be tenfold too, and isn't in the spread.", "200 °C": {"log10_of_the_rate_per_s": {"ωB97M-V": -15.3, "PBE0-D3(BJ)": -14.3, "r²SCAN-D4": -12.6, "ωB97M(2)": -15.4, "CCSD(T)": -15.5}, "spread_across_methods_in_powers_of_ten": 2.9, "in_ωB97M-V": {"set_by": "the saddle", "ΔH_kJ_per_mol": 265, "log10_of_the_prefactor_of_exp(−ΔH/RT)_per_s": 14.0}}, "300 °C": {"log10_of_the_rate_per_s": {"ωB97M-V": -10.1, "PBE0-D3(BJ)": -9.3, "r²SCAN-D4": -7.9, "ωB97M(2)": -10.2, "CCSD(T)": -10.3}, "spread_across_methods_in_powers_of_ten": 2.4, "in_ωB97M-V": {"set_by": "the saddle", "ΔH_kJ_per_mol": 266, "log10_of_the_prefactor_of_exp(−ΔH/RT)_per_s": 14.1}}, "400 °C": {"log10_of_the_rate_per_s": {"ωB97M-V": -6.5, "PBE0-D3(BJ)": -5.8, "r²SCAN-D4": -4.6, "ωB97M(2)": -6.6, "CCSD(T)": -6.6}, "spread_across_methods_in_powers_of_ten": 2.0, "in_ωB97M-V": {"set_by": "the saddle", "ΔH_kJ_per_mol": 266, "log10_of_the_prefactor_of_exp(−ΔH/RT)_per_s": 14.2}}}, "species": [{"species": "AsH2(OEt)", "name": "ethoxyarsine", "formula": "C2H7AsO", "spin": "singlet", "starts_relaxed": {"by the learned potential": 32, "by DFT, until clearly higher": 2}, "in_PBE0-D3(BJ)": {"bonds_to_the_centre": [{"ligand": "H", "count": 2, "distances_Å": {"As–H": 1.535}, "bond_order": 0.95, "relaxed_force_constant_N_per_m": 260, "ligand's_intrinsic_charge_e": -0.06}, {"ligand": "OEt", "count": 1, "distances_Å": {"As–O": 1.783}, "bond_order": 0.84, "relaxed_force_constant_N_per_m": 357, "ligand's_intrinsic_charge_e": -0.39}], "angles_degrees": {"H–As–H": [90], "H–As–O": [97, 98]}, "centre's_charge_e": {"intrinsic": 0.51, "Bader": 1.18}, "dipole_moment_D": 1.27, "highest_filled_level_eV": -7.83, "orbital_gap_eV": 7.28, "zero_point_energy_kJ_per_mol": 225.6, "entropy_at_298_K_J_per_mol_K": 326, "strongest_harmonic_infrared_bands_[cm⁻¹,km/mol]": [[668, 64], [1101, 88], [1139, 84], [2116, 277], [3136, 41]], "atoms_Å": "As 0.000 0.000 0.000; H 1.014 -0.868 -0.759; H -0.619 0.443 -1.333; C -2.521 -3.188 -0.096; C -1.530 -2.192 -0.645; O -1.171 -1.289 0.383; H -2.084 -3.745 0.734; H -2.813 -3.897 -0.873; H -3.416 -2.681 0.264; H -1.965 -1.639 -1.489; H -0.634 -2.704 -1.020"}}, {"species": "AsH2(OH)", "name": "hydroxyarsine", "formula": "H3AsO", "spin": "singlet", "starts_relaxed": {"by the learned potential": 24, "by DFT, until clearly higher": 4}, "in_PBE0-D3(BJ)": {"bonds_to_the_centre": [{"ligand": "H", "count": 2, "distances_Å": {"As–H": 1.532}, "bond_order": 0.96, "relaxed_force_constant_N_per_m": 265, "ligand's_intrinsic_charge_e": -0.05}, {"ligand": "OH", "count": 1, "distances_Å": {"As–O": 1.796}, "bond_order": 0.85, "relaxed_force_constant_N_per_m": 347, "ligand's_intrinsic_charge_e": -0.41}], "angles_degrees": {"H–As–H": [90], "H–As–O": [99]}, "centre's_charge_e": {"intrinsic": 0.51, "Bader": 1.19}, "dipole_moment_D": 1.63, "highest_filled_level_eV": -7.93, "orbital_gap_eV": 7.05, "zero_point_energy_kJ_per_mol": 76.5, "entropy_at_298_K_J_per_mol_K": 263, "strongest_harmonic_infrared_bands_[cm⁻¹,km/mol]": [[318, 90], [661, 109], [2129, 145], [2137, 164], [3897, 69]], "atoms_Å": "As 0.000 0.000 0.000; H 1.164 -0.308 0.947; H 0.456 1.458 -0.107; O 0.722 -0.620 -1.522; H 1.626 -0.321 -1.636"}}, {"species": "C2H4", "name": "ethylene", "formula": "C2H4", "smiles": "C=C", "spin": "singlet"}], "run_times": ["search over shapes, conformers and spins, with the learned potential OrbMol-v2, 3 runs (5 to 11 atoms): 14 to 55 s each on 4 vCPUs (AMD EPYC).", "PBE0-D3(BJ) relaxations and vibrations, in the DFT code, 3 runs (5 to 11 atoms): 10 to 106 s each on 4 vCPUs (AMD EPYC).", "single points in four functionals, with PBE0's charges and bond orders, in the DFT code, 4 runs (5 to 11 atoms): 17 to 75 s each on 4 vCPUs (AMD EPYC).", "CCSD(T) in a triple-zeta basis, and MP2 in a quadruple-zeta one, in the DFT code, 2 runs (11 atoms): 26 s each on 16 vCPUs (AMD EPYC).", "CCSD(T) in a triple-zeta basis, and MP2 in a quadruple-zeta one, in the DFT code, 2 runs (5 to 6 atoms): 5 to 6 s each on 4 vCPUs (AMD EPYC).", "search for the saddle point, with the learned potential OrbMol-v2 (11 atoms): 248 s on 4 vCPUs (AMD EPYC).", "PBE0-D3(BJ) saddle search and vibrations, in the DFT code (11 atoms): 281 s on 4 vCPUs (AMD EPYC)."]}